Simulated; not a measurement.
{"formula": "TiV2O7", "space_group": "Pa-3", "property": "vacancy", "of": {"defect": "O vacancy", "site": ["O", "24d", 0.0643, 0.6933, 0.4013], "charge": 0}, "method": {"name": "r²SCAN supercell, relaxed in a fixed cell", "program": "dft", "known_error": "In 25 pure metals the vacancy's energy was 0.3 eV from the measured one on average and up to 1.1 eV off, and O's in twelve oxides 0.8 eV and up to 1.9; no alloy or metallic compound was checked, and of magnetic compounds only two oxides, whose O vacancies were 0.3 and 0.9 eV too high."}, "notes": ["It is in a supercell of 80 atoms that repeats every 12.1 Å.", "In the compound the chemical potential of O is at most its element's, and wherever it is lower, the vacancy costs less by as much.", "This functional tends to spread electrons that may really be localised, with a distortion and a deep level, and no starting structure was made to localise a single one.", "Only the neutral defect was calculated, though in a crystal with a gap a charged one may cost less.", "An element's sites are numbered in the order in which the structure lists them.", "The remaining notes are on the crystal's structure and ground state.", "In our tests on thirteen oxides of pentavalent V, the gap in r²SCAN was from 13% narrower than the measured one to 30% wider, and more often wider."], "values": {"formation_energy_with_its_atom_put_in_its_element_eV": 4.23, "the_same_with_no_atom_moved_eV": 5.27, "element_as": "O₂ molecules", "change_of_net_moment_muB": null}, "structure": {"cell": {"a": 8.566}, "sites": [["Ti", "4a", 0, 0, 0], ["V", "8c", 0.3812, 0.3812, 0.3812], ["O", "4b", 0.5, 0.5, 0.5], ["O", "24d", 0.0643, 0.6933, 0.4013]], "relaxed_in": "r²SCAN", "starting_structure": "a calculated one from the Materials Project"}, "ground_state": {"method": "r²SCAN", "program": "dft", "energy_above_hull_meV_per_atom": 0, "magnetic_order": "none"}, "notes_on_the_results": {"notes": ["Of the sites that DFT relaxed, the cheapest is O2.", "Relaxing moves the nearest atoms: 1 V by 0.12 Å outwards; 1 Ti by 0.24 Å outwards.", "It has a moment of 1.60 μB. This cell's electrons don't divide between the spins in whole numbers, as a lone defect's would, so its moment is unsure. The crystal's gap in r²SCAN is 2.40 eV, and the vacancy leaves 1.0 electrons in it, about 1.2 eV above the valence band, and 1.0 electrons in the conduction band or near it. Electrons or holes crowd the band of so small a cell, and an estimate of that, 0.11 eV, has been taken off the energy. Even so, the vacancy's energy can lie 0.5 eV from a lone one's.", "A learned potential (PET-OMat) finds the crystal itself ready to distort, which may be its own error, so DFT started from the undistorted crystal. Other minima weren't looked for, and one may be lower. Also relaxed: O1, 1.04 eV higher (its largest move is O's 0.30 Å, its shortest new contact is V–V at 3.06 Å and its highest filled level lies about 1.5 eV above the valence band)."]}, "run_times": {"this_property": ["The learned potential PET-OMat, relaxations of a supercell with a vacancy (79 atoms, 2 defect positions): 3.3 min on 16 vCPUs (AMD EPYC).", "r²SCAN relaxation in a fixed cell, 4 runs (2×2×2 k-mesh): from 25 s (79 atoms, 5 steps) to 93 s (79 atoms, spin-polarised, 6 steps) on 16 vCPUs (AMD EPYC), summing to 4.2 min.", "r²SCAN single point, 7 runs: from 25 s (79 atoms, 2×2×2 k-mesh, spin-polarised) to 76 s (79 atoms, 16 k-points, spin-polarised) on 16 vCPUs (AMD EPYC), summing to 5.1 min.", "r²SCAN single point, 2 runs (40 atoms): 18 s (16 k-points) and 21 s (32 k-points) on 4 vCPUs (AMD EPYC).", "Together these used 3.4 vCPU-hours.", "Its runs, timed or not, include those on the perfect crystal, but not any shared ones behind its element's energy."]}}